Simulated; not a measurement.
{"film": "amorphous Sn–Zn oxide (Sn:Zn = 2:1)", "defect": "one added H", "series": "Added H atoms in amorphous Sn–Zn oxide (Sn:Zn = 2:1), from site to site", "method": "Plane-wave PAW DFT in our DFT code, at the one k-point (¼, ¼, ¼) and at the film's own fixed lattice. r²SCAN found the structures, with the middle of a smooth cutoff at 330 eV in the searches and then at 540 eV. HSE06, DD-PBE0 and HISS are single points at those structures, at 510 eV. DD-PBE0 has 1/ε∞ = 0.261 of exact exchange, by the film's calculated ε∞, and HISS is a double range-separated hybrid. An even number of electrons was relaxed without spin, and then tested for a lower magnetic state in r²SCAN, but in the hybrids only at saddles with a narrow gap. \"HSE06, relaxed\" is no single point, but has each structure converged again in HSE06. At each charge DFT relaxed starting structures about the site, and for a full shell that stayed there a learned potential proposed more. The lowest form at the site was taken, which needn't be the lowest in the cell. Where hops were searched, it then settled, step by step, into any lower minimum that it reaches with its electrons kept, either over less than 0.2 eV or, if that minimum is no hop away, by a way no higher than its lowest hop. Values are for the settled form unless they say otherwise. H was searched throughout one sphere, of radius 3.5 Å about an O, so its forms lie at different places. At +1 it's a hydroxyl. At −1 it was searched as H⁻ on metal, and separately as a hydroxyl beside two electrons that metals trap within 4.2 Å of the H, and a level takes the lower of those in each method unless it says otherwise. That second search mostly began by drawing two metals together as the O between them made way, or by making room for a lone pair on any Sn, Sb or Ge. It had no learned potential, hops or settling, so how fast its form arises is unknown, and charge 0 wasn't started from it. A hop moves an O or H by over 1.5 Å to another site, or changes what an H is bonded to. It keeps any trapped electrons at every minimum and saddle on its way, and in r²SCAN has a barrier back of at least 0.15 eV. Its barrier is r²SCAN's highest saddle over the start, with no zero-point energy or correction for images. Where it has several, those within 0.1 eV of that one were tested too, and some lower ones, as where its prefactor is large. Its rate adds the waiting time over any of them that lengthens the wait by a quarter or more in some method. An untested one may still be the slowest. A rate is along that one way, and counts no time in any minimum but the start. A hop's end may fall further. A single hop may be undone, so these aren't the activation energies of diffusion. Climbing-image nudged elastic bands (NEBs) ran towards the likeliest neighbouring minima. A saddle was sought at each hump, and any that converged was relaxed down both sides, until saddles, or NEBs with no hump, joined the two ends, or a few rounds had run. The lowest hops found are given, with each sort of end in turn. Rates are from harmonic transition-state theory with quantum modes and no thermal expansion, times Skodje and Truhlar's tunnelling factor for a parabolic barrier. A prefactor is one saddle's rate divided by exp(−barrier/kT), so it includes the zero-point energy, which the barrier leaves out. Every method's rate has r²SCAN's prefactor, in which any other mode within 15 cm⁻¹ of zero counts as 15. The modes are the whole cell's, at the lower cutoff. Structures and charges are r²SCAN's. A metal counts as bonded to O and to H within 2.6 and 2.35 Å for Sn and 2.5 and 2.25 Å for Zn. A bond to O is broken or made if it passes that by 0.15 Å on both sides. Coordinates are in Å from the O, the vacant site, the H or the middle of two H.", "film's_making": "The film is modelled by 6 cubic and periodic cells of 152 atoms, with no surface and no hydrogen of their own. They're fully oxidised (Sn at +4, Zn at +2), so no cation dopes them, and they have no carriers. A learned potential cooled each from a melt, at 30 K/ps from 1,900 to 700 K, at no pressure. Its cations began mixed at random, and cells so small can't show whether they would separate. r²SCAN relaxed the cells to zero pressure, though a cube keeps a shear stress, mostly of 1 to 2 GPa, and aged them: it put a vacancy (neutral, and +2) or a proton at each O, or a hydride beside each metal atom, relaxed, undid that and relaxed again, and kept forms that were over 0.04 eV lower with no O–O or metal–metal bond. A wider search can still find lower ones. A sputtered or ALD film isn't made so, and its structure may differ.", "known_errors": "A random sample of defects was repeated, across some tens of amorphous oxides of In or Sn with various other cations. At the same structures, 55 r²SCAN barriers differed in VASP by 0.04 eV (root mean square; 5% of their mean). Against the RPA at the same structures, 227 barriers differed by 14% of their mean in r²SCAN, 8% in HSE06, 7% in DD-PBE0 and 18% in HISS (root mean squares). On average r²SCAN's were 7% lower, and HISS's 7% higher. The following tests are of the same methods in amorphous In–Ga–Zn oxides, and not in this film. At 34 sites r²SCAN's search was repeated with twice the effort and another seed. Of their 50 lowest barriers, 37 stayed within 0.05 eV. The rest moved by a median of 24%, and three several-fold, mostly as the defect began in another form. At the full cutoff and with opposite finite differences, 12 hops' r²SCAN prefactors moved by 0.08 of a decade (root mean square; 20%), but the harmonic approximation itself wasn't tested. Converged again in cells eight times as large, in r²SCAN at the lower cutoff, 61 barriers moved by 0.10 eV (root mean square; 12% of their mean), and most where the defect rearranges the film widely. Nine more had saddles whose filled level lay over r²SCAN's conduction edge or within 0.3 eV of it, and at least four of those ionised. Even with their electrons kept at the defect, the nine fell by 25% on average (17% in HSE06 at those structures), and two by over 75%. ", "lab_check": "Nothing that this method gives for defects in this film has been checked against measurements. Against six measured amorphous oxides with Sn or Mg, HSE06's gaps were on average 31% too narrow, and HISS's and DD-PBE0's 12 and 15% off (root mean squares). What follows is of the same method in oxides of In, Ga and Zn alone. We found no measurement of single hops in a film, or of H⁻'s, so only H⁺'s long-range diffusion was tested. For H⁺ in crystalline In₂O₃, HSE06's diffusivity at 450 °C was 6 times the measured one, within our bar of 30 times, but its activation energy was 44% (0.21 eV) too high, which misses our bar of 25%. In amorphous InGaZnO₄, HSE06's diffusivity (a geometric mean of eight cells) was off from four measured ones by a factor of 12 (from the logarithms' root mean square), within the bar of 30, being about 12 times too low at 100 °C and 19 times too high at 400. Its activation energy was 54% (0.44 eV) over the slope through those four, which misses the bar of 25%, and the other methods' were 46 to 68% over. The search was widened after the first comparison, in which HSE06 had a factor of 14 and 61%. The four are from one study, by way of a later paper's figure, of films rich in H whose ratio we took to be 1:1:1, and don't lie on one line: deuterium's slope up to 200 °C is 0.89 eV, and H's from 300 °C is 1.29. In crystalline ZnO, where we set no bar as measured slopes disagree, HSE06's diffusivity at 300 °C was about 85 times two measured ones, which traps may lower. Models of films' anneals and transistors' drift that were built on like calculations have missed their tests against measurements.", "cell": {"atoms": "Sn38 Zn19 O95", "side_Å": 12.49, "film's_density_g/cm³": 6.33}, "site": "cell 1, site 100, an O that was chosen at random, apart from its cell's others", "charges": [{"charge": "+1", "start": {"hydrogen_is": "a hydroxyl", "hydrogen": [{"nearest_O_Å": 0.97, "next_O_Å": 2.26, "between_those_O_Å": 2.67, "nearest_O's_metals": "Zn at 2.07 Å (4 O), Sn at 2.15 Å (6 O), Zn at 2.22 Å (5 O)", "Bader_charge_e": 0.58}]}, "search": "20 relaxations at neighbouring places, 48 NEBs and 58 saddles", "hops": [{"hop": "the proton moves to another O", "saddles_on_the_way": 2, "H_moves_Å": [3.54], "film's_change": {"furthest_move": "O by 0.29 Å"}, "saddle": {"its_unstable_mode_moves_most": "H", "hydrogen": [{"nearest_O_Å": 1.158, "next_O_Å": 1.32, "between_those_O_Å": 2.39, "nearest_O's_metals": "Sn at 2.05 Å (6 O), Sn at 2.17 Å (6 O), Sn at 2.38 Å (6 O)", "Bader_charge_e": 0.62}], "atoms_within_3.5_Å_of_the_moving_H_xyz": "H 0.00 0.00 0.00; O 0.08 -0.03 -1.16; O 0.44 0.45 1.16; Sn 2.04 0.85 -0.12; Sn -0.86 1.66 -1.80; O 0.33 2.58 -0.37; Zn -0.74 -0.13 2.66; O 2.55 -0.85 -1.05; Sn 1.17 -1.47 -2.36; Zn 0.33 2.52 1.63; O -2.66 1.21 -1.06; O 0.52 -2.93 -1.15; Zn -2.85 1.38 0.94; O 1.99 -2.25 1.39", "imaginary_wavenumber_cm⁻¹": 923}, "end": {"hydrogen_is": "a hydroxyl", "hydrogen": [{"nearest_O_Å": 0.969, "next_O_Å": 2.54, "between_those_O_Å": 2.79, "nearest_O's_metals": "Sn at 2.09 Å (6 O), Sn at 2.21 Å (6 O), Sn at 2.48 Å (6 O)", "Bader_charge_e": 0.62}]}, "end_over_the_start_eV": {"r²SCAN": 0.39, "HSE06": 0.42, "DD-PBE0": 0.42, "HISS": 0.43, "HSE06, relaxed": 0.41}, "barrier_eV": {"r²SCAN": 0.64, "HSE06": 0.68, "DD-PBE0": 0.69, "HISS": 0.8, "HSE06, relaxed": 0.67}, "barrier's_range_across_methods": {"eV": 0.15, "percent_of_their_mean": 22}, "zero-point_change_eV": -0.14, "rates": {"100 °C": {"prefactor_THz": 2500.0, "log10_of_the_rate_per_second": {"r²SCAN": 6.7, "HSE06": 6.2, "DD-PBE0": 6.0, "HISS": 4.6, "HSE06, relaxed": 6.3}, "range_in_decades": 2.1, "H's_rate_over_D's": 4.5}, "250 °C": {"prefactor_THz": 660.0, "log10_of_the_rate_per_second": {"r²SCAN": 8.6, "HSE06": 8.3, "DD-PBE0": 8.1, "HISS": 7.1, "HSE06, relaxed": 8.3}, "range_in_decades": 1.5, "H's_rate_over_D's": 3.0}, "400 °C": {"prefactor_THz": 340.0, "log10_of_the_rate_per_second": {"r²SCAN": 9.7, "HSE06": 9.4, "DD-PBE0": 9.3, "HISS": 8.6, "HSE06, relaxed": 9.5}, "range_in_decades": 1.2, "H's_rate_over_D's": 2.4}}}, {"hop": "the proton moves to another O", "saddles_on_the_way": 2, "at_the_highest": "H turns on its O", "H_moves_Å": [3.34], "film's_change": {"furthest_move": "Zn by 0.35 Å", "bonds_made": "1 Sn–O"}, "saddle": {"its_unstable_mode_moves_most": "H", "hydrogen": [{"nearest_O_Å": 0.964, "next_O_Å": 2.29, "between_those_O_Å": 2.85, "nearest_O's_metals": "Sn at 2.11 Å (6 O), Sn at 2.16 Å (6 O)", "Bader_charge_e": 0.57}], "atoms_within_3.5_Å_of_the_moving_H_xyz": "H 0.00 0.00 0.00; O 0.48 0.52 0.65; Zn -0.58 -1.15 -1.77; O 0.91 -0.04 -2.11; Sn 1.98 -0.68 1.53; O -2.21 -0.34 -1.33; Sn -0.77 2.19 1.20; O -0.93 2.32 -0.83; O -0.53 -2.54 -0.45; Zn 0.62 1.93 -1.87; O 0.57 -1.52 2.75; O -0.59 1.14 3.07; O 2.24 -2.45 0.53; O 3.42 -0.18 0.21", "imaginary_wavenumber_cm⁻¹": 394}, "end": {"hydrogen_is": "a hydroxyl", "hydrogen": [{"nearest_O_Å": 0.978, "next_O_Å": 2.09, "between_those_O_Å": 2.7, "nearest_O's_metals": "Zn at 2.16 Å (4 O), Sn at 2.21 Å (6 O), Sn at 2.26 Å (6 O)", "Bader_charge_e": 0.6}]}, "end_over_the_start_eV": {"r²SCAN": 0.54, "HSE06": 0.64, "DD-PBE0": 0.65, "HISS": 0.79, "HSE06, relaxed": 0.64}, "barrier_eV": {"r²SCAN": 0.96, "HSE06": 1.07, "DD-PBE0": 1.09, "HISS": 1.28, "HSE06, relaxed": 1.07}, "barrier's_range_across_methods": {"eV": 0.32, "percent_of_their_mean": 29}, "zero-point_change_eV": -0.08, "rates": {"100 °C": {"prefactor_THz": 380.0, "log10_of_the_rate_per_second": {"r²SCAN": 1.6, "HSE06": 0.1, "DD-PBE0": -0.2, "HISS": -2.7, "HSE06, relaxed": 0.2}, "range_in_decades": 4.4, "H's_rate_over_D's": 1.6}, "250 °C": {"prefactor_THz": 270.0, "log10_of_the_rate_per_second": {"r²SCAN": 5.2, "HSE06": 4.1, "DD-PBE0": 3.9, "HISS": 2.1, "HSE06, relaxed": 4.1}, "range_in_decades": 3.1, "H's_rate_over_D's": 1.5}, "400 °C": {"prefactor_THz": 240.0, "log10_of_the_rate_per_second": {"r²SCAN": 7.2, "HSE06": 6.4, "DD-PBE0": 6.2, "HISS": 4.8, "HSE06, relaxed": 6.4}, "range_in_decades": 2.4, "H's_rate_over_D's": 1.4}}}, {"hop": "the proton moves to another O", "saddles_on_the_way": 2, "at_the_highest": "H turns on its O", "H_moves_Å": [3.5], "film's_change": {"furthest_move": "Zn by 0.26 Å"}, "saddle": {"its_unstable_mode_moves_most": "H", "hydrogen": [{"nearest_O_Å": 0.964, "next_O_Å": 2.12, "between_those_O_Å": 2.67, "nearest_O's_metals": "Sn at 2.09 Å (6 O), Sn at 2.12 Å (6 O)", "Bader_charge_e": 0.54}], "atoms_within_3.5_Å_of_the_moving_H_xyz": "H 0.00 0.00 0.00; O 0.25 0.80 -0.48; Zn 0.20 -1.65 1.23; O -0.05 0.19 2.11; Sn -1.44 0.76 -1.76; Sn 0.54 2.08 1.15; O -2.45 0.56 -0.05; O -1.15 -2.34 -0.08; O -0.66 -0.96 -2.52; O 2.13 0.11 -2.45; O 1.52 -2.82 0.54; O 2.31 1.39 1.88; O -1.04 3.23 0.58; O -0.29 2.10 -2.74; Zn 1.83 -0.18 2.95", "imaginary_wavenumber_cm⁻¹": 368}, "end": {"hydrogen_is": "a hydroxyl", "hydrogen": [{"nearest_O_Å": 1.029, "next_O_Å": 1.53, "between_those_O_Å": 2.55, "nearest_O's_metals": "Zn at 2.16 Å (5 O), Sn at 2.18 Å (6 O), Sn at 2.18 Å (6 O)", "Bader_charge_e": 0.64}]}, "end_over_the_start_eV": {"r²SCAN": -0.35, "HSE06": -0.32, "DD-PBE0": -0.32, "HISS": -0.29, "HSE06, relaxed": -0.32}, "barrier_eV": {"r²SCAN": 0.97, "HSE06": 0.96, "DD-PBE0": 0.96, "HISS": 0.96, "HSE06, relaxed": 0.95}, "barrier's_range_across_methods": {"eV": 0.01, "percent_of_their_mean": 1}, "zero-point_change_eV": 0.0, "rates": {"100 °C": {"prefactor_THz": 3.6, "log10_of_the_rate_per_second": {"r²SCAN": -0.5, "HSE06": -0.4, "DD-PBE0": -0.4, "HISS": -0.4, "HSE06, relaxed": -0.3}, "range_in_decades": 0.1, "H's_rate_over_D's": 1.5}, "250 °C": {"prefactor_THz": 3.5, "log10_of_the_rate_per_second": {"r²SCAN": 3.2, "HSE06": 3.3, "DD-PBE0": 3.3, "HISS": 3.3, "HSE06, relaxed": 3.3}, "range_in_decades": 0.1, "H's_rate_over_D's": 1.4}, "400 °C": {"prefactor_THz": 3.5, "log10_of_the_rate_per_second": {"r²SCAN": 5.3, "HSE06": 5.4, "DD-PBE0": 5.4, "HISS": 5.4, "HSE06, relaxed": 5.4}, "range_in_decades": 0.1, "H's_rate_over_D's": 1.4}}}]}, {"charge": "−1", "start": {"hydrogen_is": "H on metal", "hydrogen": [{"nearest_O_Å": 2.446, "its_metals": "Zn at 1.75 Å (3 O), Sn at 1.85 Å (5 O)", "Bader_charge_e": -0.44}]}, "search": "22 relaxations at neighbouring places, 11 NEBs and 15 saddles", "ionising": "It can give electrons to the conduction band, as it becomes a hydroxyl. In r²SCAN the lowest such way found has its top 0.57 eV over the start. That is only an upper bound, and has no rate, since the band lies well over its true edge at this k-point. That way is lower than any hop that was found at this charge, so in r²SCAN it would probably ionise first.", "hops": [{"hop": "H moves among the metals", "saddles_on_the_way": 1, "H_moves_Å": [2.24], "film's_change": {"furthest_move": "Zn by 0.71 Å", "move_over_0.5_Å": "1 Zn and 1 O", "bonds_made": "2 Zn–O"}, "saddle": {"its_unstable_mode_moves_most": "H", "hydrogen": [{"nearest_O_Å": 2.424, "its_metals": "Zn at 1.60 Å (3 O)", "Bader_charge_e": -0.41}], "atoms_within_3.5_Å_of_the_moving_H_xyz": "H 0.00 0.00 0.00; Zn 0.06 -1.58 -0.22; O -0.82 2.11 -0.86; Zn -2.01 0.59 -1.51; O 0.91 1.42 1.96; O -1.73 -1.64 1.05; O 1.27 -1.52 -1.75; Sn -0.67 2.53 1.15; Zn 0.90 -0.04 -2.73; O 2.49 1.54 -0.87; O -1.66 1.17 2.34; Sn 2.75 1.08 1.10; O 0.32 -3.12 1.02; O -3.30 0.12 -0.14; Sn 0.98 2.86 -1.51; O -1.13 0.22 -3.21; Sn -1.66 -0.82 2.88; O -1.67 -2.15 -2.13", "imaginary_wavenumber_cm⁻¹": 226}, "end": {"hydrogen_is": "H on metal", "hydrogen": [{"nearest_O_Å": 2.358, "its_metals": "Zn at 1.66 Å (4 O), Zn at 1.71 Å (4 O)", "Bader_charge_e": -0.43}]}, "end_over_the_start_eV": {"r²SCAN": 0.61, "HSE06": 0.72, "DD-PBE0": 0.73, "HISS": 0.91, "HSE06, relaxed": 0.71}, "barrier_eV": {"r²SCAN": 0.84, "HSE06": 0.95, "DD-PBE0": 0.96, "HISS": 1.14, "HSE06, relaxed": 0.95}, "barrier's_range_across_methods": {"eV": 0.29, "percent_of_their_mean": 30}, "zero-point_change_eV": -0.08, "rates": {"100 °C": {"prefactor_THz": 190.0, "log10_of_the_rate_per_second": {"HSE06": 1.5, "DD-PBE0": 1.3, "HISS": -1.1, "HSE06, relaxed": 1.4}, "range_in_decades": 2.6, "H's_rate_over_D's": 1.4}, "250 °C": {"prefactor_THz": 140.0, "log10_of_the_rate_per_second": {"HSE06": 5.0, "DD-PBE0": 4.9, "HISS": 3.2, "HSE06, relaxed": 5.0}, "range_in_decades": 1.9, "H's_rate_over_D's": 1.3}, "400 °C": {"prefactor_THz": 120.0, "log10_of_the_rate_per_second": {"HSE06": 7.0, "DD-PBE0": 6.9, "HISS": 5.6, "HSE06, relaxed": 7.0}, "range_in_decades": 1.4, "H's_rate_over_D's": 1.3}}, "notes": ["At the saddle, in r²SCAN, the highest filled level lies over the conduction edge or within 0.3 eV of it, so in a larger cell the band may take its electrons.", "At the end, in r²SCAN, the highest filled level lies over the conduction edge or within 0.3 eV of it, so in a larger cell the band may take its electrons."]}, {"hop": "H moves among the metals", "saddles_on_the_way": 1, "H_moves_Å": [3.12], "film's_change": {"furthest_move": "Zn by 0.75 Å", "move_over_0.5_Å": "1 Zn and 2 O", "bonds_made": "1 Zn–O"}, "saddle": {"its_unstable_mode_moves_most": "H", "hydrogen": [{"nearest_O_Å": 2.259, "its_metals": "Zn at 1.83 Å (3 O), Sn at 2.18 Å (5 O)", "Bader_charge_e": -0.41}], "atoms_within_3.5_Å_of_the_moving_H_xyz": "H 0.00 0.00 0.00; Zn -1.57 0.46 -0.81; Sn -0.10 -2.16 -0.26; O -1.85 -1.30 -0.06; O 0.78 -1.30 -1.97; Zn 1.06 0.60 -2.29; O 2.10 -0.28 1.53; O 1.96 1.64 -0.78; O -0.73 1.30 -2.26; O 0.22 -2.52 1.68; O 0.88 2.31 1.77; Sn 0.83 3.17 -0.15; Sn 3.40 0.61 0.19", "imaginary_wavenumber_cm⁻¹": 325}, "end": {"hydrogen_is": "H on metal", "hydrogen": [{"nearest_O_Å": 2.059, "its_metals": "Sn at 1.70 Å (5 O)", "Bader_charge_e": -0.32}]}, "end_over_the_start_eV": {"r²SCAN": 0.72, "HSE06": 0.71, "DD-PBE0": 0.72, "HISS": 0.83, "HSE06, relaxed": 0.72}, "barrier_eV": {"r²SCAN": 1.44, "HSE06": 1.51, "DD-PBE0": 1.53, "HISS": 1.72, "HSE06, relaxed": 1.52}, "barrier's_range_across_methods": {"eV": 0.28, "percent_of_their_mean": 18}, "zero-point_change_eV": -0.09, "rates": {"100 °C": {"prefactor_THz": 420.0, "log10_of_the_rate_per_second": {"HSE06": -5.8, "DD-PBE0": -6.0, "HISS": -8.6, "HSE06, relaxed": -5.9}, "range_in_decades": 2.8, "H's_rate_over_D's": 1.6}, "250 °C": {"prefactor_THz": 260.0, "log10_of_the_rate_per_second": {"HSE06": -0.2, "DD-PBE0": -0.3, "HISS": -2.2, "HSE06, relaxed": -0.2}, "range_in_decades": 2.0, "H's_rate_over_D's": 1.4}, "400 °C": {"prefactor_THz": 210.0, "log10_of_the_rate_per_second": {"HSE06": 3.0, "DD-PBE0": 2.9, "HISS": 1.4, "HSE06, relaxed": 2.9}, "range_in_decades": 1.6, "H's_rate_over_D's": 1.3}}, "notes": ["At the saddle, in r²SCAN, the highest filled level lies over the conduction edge or within 0.3 eV of it, so in a larger cell the band may take its electrons."]}]}], "note_on_the_runs": "A run of rough relaxations has up to four, with the time of all and the steps of the longest.", "run_times": ["rough r²SCAN relaxations of a search, in our DFT code, 11 runs (153 atoms): 493 to 1,998 s each on 4 vCPUs (Intel Xeon).", "rough r²SCAN bands, with their saddles and descents, in our DFT code, 59 runs (153 atoms): 146 to 7,020 s each on 4 vCPUs (AMD EPYC, Intel Xeon).", "r²SCAN saddle search and single point, in our DFT code, 7 runs (153 atoms): 180 to 554 s each on 8 vCPUs (AMD EPYC, Intel Xeon).", "single points in HSE06, DD-PBE0, HISS, with the search for lower states, in our DFT code, 10 runs (153 atoms): 37 to 108 s each on one H100.", "HSE06 saddle search and single point, in our DFT code, 5 runs (153 atoms): 26 to 39 s each on one H100.", "r²SCAN relaxation and single point, in our DFT code, 5 runs (153 atoms): 148 to 487 s each on 8 vCPUs (AMD EPYC, Intel Xeon).", "HSE06 relaxation and single point, in our DFT code, 5 runs (153 atoms): 21 to 44 s each on one H100.", "the whole cell's rough r²SCAN force constants, by finite differences, in our DFT code, 7 runs (153 atoms): 136 to 177 s each on one H100.", "single points in r²SCAN, HSE06, DD-PBE0, HISS, with the search for lower states, in our DFT code, 2 runs (153 atoms): 37 to 53 s each on one H100."]}